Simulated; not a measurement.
{"formula": "Y2Rh4IrB4", "space_group": "Fmmm", "property": "relaxed structure and formation energy", "method": {"name": "r²SCAN", "program": "dft", "known_error": "On alloys and other crystals with few anions or none in our tests, it missed measured formation enthalpies by 0.05 eV per atom and volumes by 1.5% on average. Its competing phases and elements may have used any of our builds. Put on one zero, their energies agreed within 0.13 meV per atom in nine of ten, but about one magnetic run in fifty ended in another state."}, "notes": ["A learned potential took the relaxation's first steps, and DFT finished it. No distortion of lower symmetry was looked for, except any that an order of spins or orbitals brings, so the crystal may be unstable against one.", "The values with spin–orbit coupling rest on a further run, with no atom moved. All the others leave it out.", "The hull is built from a list of measured and predicted phases of these elements, in the same method. Most of those were relaxed by a learned potential and then loosely by DFT, which in a few left the potential's cell as it was.", "In our tests the cohesive energies of 22 transition metals missed by 0.4 eV per atom on average, and a compound carries its elements' errors in proportion.", "The states at the Fermi level are averaged over about 0.1 eV.", "A label such as Rh1 counts that element's sites, in the structure's order.", "The formation energy is relative to hcp Y (ferromagnetic in r²SCAN, unlike the real metal; the moments lower that metal by about 40 meV per Y atom), fcc Rh, fcc Ir and α-rhombohedral B.", "Our list of phases has no other structure of this formula, so none was compared."], "structure": {"cell": {"a": 5.423, "b": 9.708, "c": 11.313}, "sites": [["Y", "8i", 0, 0, 0.3583], ["Rh", "8e", 0.25, 0.25, 0], ["Rh", "8f", 0.25, 0.25, 0.25], ["Ir", "4a", 0, 0, 0], ["B", "16m", 0, 0.1556, 0.1333]], "relaxed_in": "r²SCAN", "before_relaxation": {"source": "a calculated one from the Open Quantum Materials Database", "space_group": "Fmmm", "cell": {"a": 5.463, "b": 9.768, "c": 11.359}, "sites": [["Y", "8i", 0, 0, 0.3567], ["Rh", "8e", 0.25, 0.25, 0], ["Rh", "8f", 0.25, 0.25, 0.25], ["Ir", "4a", 0, 0, 0], ["B", "16m", 0, 0.1553, 0.1332]]}}, "values": {"formation_energy_eV_per_atom": -0.809, "energy_above_hull_meV_per_atom": 0, "cohesive_energy_eV_per_atom": 6.44, "band_gap_eV": 0.0, "states_at_fermi_level_per_eV_per_atom": 0.3, "unenhanced_sommerfeld_coefficient_mJ_per_K2_per_mol_of_atoms": 0.7, "density_g_per_cm3": 9.2, "volume_Å3_per_atom": 13.54, "magnetic_order": "none", "formation_energy_with_spin_orbit_eV_per_atom": -0.806, "band_gap_with_spin_orbit_eV": 0.0, "states_at_fermi_level_with_spin_orbit_per_eV_per_atom": 0.3, "dimensions_of_bonding": 3, "is_polar": false, "nearest_neighbours_Å": {"Rh–B": 2.1, "Ir–B": 2.13, "Y–B": 2.96}, "neighbours": {"Y": "8 B (2 at 2.96, 4 at 3.11 and 2 at 3.35 Å), 8 Rh (4 at 3.04 and 4 at 3.21 Å), 2 Ir at 3.15 Å and 3 Y (1 at 3.21 and 2 at 3.65 Å)", "Rh1": "4 B at 2.23 Å, 4 Rh (2 at 2.71 and 2 at 2.83 Å), 2 Ir at 2.78 Å and 4 Y at 3.21 Å", "Rh2": "4 B at 2.10 Å, 4 Rh (2 at 2.71 and 2 at 2.83 Å) and 4 Y at 3.04 Å", "Ir": "4 B at 2.13 Å, 4 Rh at 2.78 Å and 4 Y at 3.15 Å", "B": "4 Rh (2 at 2.10 and 2 at 2.23 Å), 1 Ir at 2.13 Å and 3 Y (1 at 2.96 and 2 at 3.11 Å)"}, "lowest_mixture_of_other_formulas": [{"formula": "Y2Rh5B4", "space_group": "Fmmm", "share_of_atoms": 0.667, "formation_energy_eV_per_atom": -0.789, "structure_is_by_analogy": true}, {"formula": "Y2Rh2Ir3B4", "space_group": "Fmmm", "share_of_atoms": 0.333, "formation_energy_eV_per_atom": -0.846, "structure_is_from": "OQMD"}], "energy_above_that_mixture_meV_per_atom": -1}, "notes_on_the_results": {"notes": ["The relaxed crystal is itself among the listed phases, one from OQMD.", "No lower state came from starting with parallel or opposed spins."]}, "run_times": {"relaxation_and_ground_state": ["The learned potential PET-MAD, first guess at the structure, which DFT may not use (11 atoms): 15 s on 4 vCPUs (AMD EPYC).", "r²SCAN single point, 6 runs (11 atoms): from 9 s (240 k-points, light settings) to 20 s (240 k-points, spin-polarised, light settings) on 4 vCPUs (AMD EPYC), summing to 96 s.", "r²SCAN single point, 5 runs: from 9 s (11 atoms, 9×9×9 k-mesh) to 19 s (22 atoms, 120 k-points, spin-polarised, light settings) on 16 vCPUs (AMD EPYC), summing to 64 s.", "r²SCAN relaxation (11 atoms, 256 k-points, 5 steps): 9 s on 16 vCPUs (AMD EPYC).", "r²SCAN single point with band energies (11 atoms, 320 k-points, bands at 258 k-points): 11 s on 16 vCPUs (AMD EPYC).", "r²SCAN single point with density of states (11 atoms, 162 k-points, 1,296-point k-mesh for the density of states): 11 s on 16 vCPUs (AMD EPYC).", "r²SCAN+SOC single point with density of states (11 atoms, 162 k-points, 1,296-point k-mesh for the density of states): 40 s on 16 vCPUs (AMD EPYC).", "Together these used 43 vCPU-minutes."]}}